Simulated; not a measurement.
{"formula": "SrPd3S4", "space_group": "Pm-3n", "property": "relaxed structure and formation energy", "method": {"name": "r²SCAN", "program": "dft", "known_error": "On compounds other than oxides and halides in our tests, it missed measured formation enthalpies by 0.06 eV per atom and volumes by 1.6% on average. Its competing phases and elements may have used any of our builds. Put on one zero, their energies agreed within 0.13 meV per atom in nine of ten, but about one magnetic run in fifty ended in another state."}, "notes": ["A learned potential took the relaxation's first steps, and DFT finished it. No distortion of lower symmetry was looked for, except any that an order of spins or orbitals brings, so the crystal may be unstable against one.", "The hull is built from a list of measured and predicted phases of these elements, in the same method. Most of those were relaxed by a learned potential and then loosely by DFT, which in a few left the potential's cell as it was.", "In our tests the cohesive energies of 22 transition metals missed by 0.4 eV per atom on average, and a compound carries its elements' errors in proportion.", "Our list of phases has no other structure of this formula, so none was compared."], "caution": "Some of these results are doubtful; see the notes after them.", "values": {"formation_energy_eV_per_atom": -0.922, "energy_above_hull_meV_per_atom": 44, "cohesive_energy_eV_per_atom": 4.16, "band_gap_eV": 0.0, "states_at_fermi_level_per_eV_per_atom": 0.06, "unenhanced_sommerfeld_coefficient_mJ_per_K2_per_mol_of_atoms": 0.13, "density_g_per_cm3": 5.79, "volume_Å3_per_atom": 19.17, "magnetic_order": "none", "dimensions_of_bonding": 3, "is_polar": false, "nearest_neighbours_Å": {"Pd–S": 2.38, "Sr–S": 2.92}, "neighbours": {"Sr": "8 S at 2.92 Å [SrS₈ cube]", "Pd": "4 S at 2.38 Å [PdS₄ square]", "S": "3 Pd at 2.38 Å and 2 Sr at 2.92 Å"}, "shortest_distances_of_other_pairs_Å": {"Pd–Pd": 3.37, "Sr–Pd": 3.77}, "lowest_mixture_of_other_formulas": [{"formula": "PdS", "space_group": "P4_2/m", "share_of_atoms": 0.75, "formation_energy_eV_per_atom": -0.467, "structure_is_from": "the Materials Project"}, {"formula": "SrS", "space_group": "Fm-3m", "share_of_atoms": 0.25, "formation_energy_eV_per_atom": -2.464, "structure_is_from": "the Materials Project"}], "energy_above_that_mixture_meV_per_atom": 44}, "structure": {"cell": {"a": 6.744}, "sites": [["Sr", "2a", 0, 0, 0], ["Pd", "6c", 0.25, 0, 0.5], ["S", "8e", 0.25, 0.25, 0.25]], "relaxed_in": "r²SCAN", "before_relaxation": {"source": "a calculated one from the Open Quantum Materials Database", "space_group": "Pm-3n", "cell": {"a": 6.778}, "sites": [["Sr", "2a", 0, 0, 0], ["Pd", "6c", 0.25, 0, 0.5], ["S", "8e", 0.25, 0.25, 0.25]]}}, "notes_on_the_results": {"notes": ["The states at the Fermi level are averaged over about 0.1 eV. Its bands overlap so little that this average may be what gives it most of them, so they and the Sommerfeld coefficient are only rough.", "Through its 8 S, Sr shares edges with 12 Pd, and corners with 8 Sr. Through its 4 S, Pd shares edges with 4 Sr, and corners with 8 Pd (Pd–S–Pd 120°).", "The formation energy is relative to fcc Sr (ferromagnetic in r²SCAN, unlike the real metal; the moments lower that metal by about 8 meV per Sr atom), fcc Pd (ferromagnetic in r²SCAN, unlike the real metal; the moments lower that metal by about 10 meV per Pd atom) and orthorhombic S₈.", "No lower state came from starting with parallel spins.", "It has no gap, as the valence and conduction bands overlap, by at least 0.08 eV.", "Its bands, in r²SCAN, touch or overlap only slightly, and that functional can close a real gap."]}, "run_times": {"relaxation_and_ground_state": ["The learned potential PET-MAD, first guess at the structure, which DFT may not use (16 atoms): 13 s on 4 vCPUs (AMD EPYC).", "r²SCAN single point, 5 runs (16 atoms): from 10 s (108 k-points, light settings) to 15 s (108 k-points, spin-polarised, light settings) on 4 vCPUs (AMD EPYC), summing to 64 s.", "r²SCAN relaxation (16 atoms, 128 k-points, 4 steps): 8 s on 16 vCPUs (AMD EPYC).", "r²SCAN single point with band energies, 2 runs (16 atoms, 128 k-points): 6 s (bands at 48 k-points) and 13 s (bands at 118 k-points) on 16 vCPUs (AMD EPYC).", "r²SCAN single point with band energies, 2 runs (16 atoms, 128 k-points): 14 s (bands at 6 k-points) and 19 s (bands at 19 k-points) on 4 vCPUs (AMD EPYC).", "Together these used 15 vCPU-minutes."]}}